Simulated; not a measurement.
{"material": "amorphous SiO₂/largely crystalline HfO₂ with an oxide layer of 75% Pm and 25% Ce", "family": "dipole layers between amorphous silica and largely crystalline hafnia", "design": {"dopant": "Ce", "codopant": "Pm", "share": 75}, "added_cations_1e14_per_cm2": {"Ce": 1.81, "Pm": 5.44}, "method": "Learned potentials made this structure. NEP89 quenched the two films, and PET-MAD relaxed them, and then, with every mass set to 25 u, melted the middle of the stack at 5000 K, held it at 3200 K for 4.5 ps, cooled it to 1400 K in 9 ps and then to 100 K, and relaxed it. r²SCAN in our DFT code at 500 eV (PAW, Γ point, dipole correction) then relaxed it for up to 12 steps, towards 0.12 eV/Å. Atoms tagged 0 stayed where the potentials put them, and those tagged 2 moved as one body. The undoped stacks' and crystalline oxides' values were calculated beforehand in our DFT code, with the same PAW files. A threshold shift is the vacuum step of a blank, which is the same stack with a layer of HfO₂, less this stack's. The learned potential is poor for open 4f shells, so it melted La in place of Pm, and only the DFT relaxation tells the two apart. There Pm is trivalent, with its 4f electrons held in the core, so their levels are left out of the gap.", "check_against_measurements": "This method missed its check: for six elements, differences between mean shifts were 0.32 V off, where 0.25 was allowed and predicting no change gives 0.44. That supports a large change's direction, and not its size. The other quantities are unchecked. No measured shift was compared for Ce. No measured shift was compared for Pm.", "limits": "There is no silicon channel, gate metal or fixed charge, and the layer was put at the interface by hand. The potentials have no explicit long-range electrostatics. PET-MAD's energies favour large dipoles more than r²SCAN's do, so it probably exaggerates differences between layers. The slab's free faces can set its gap. The melt's height is fixed by an assumed volume for each oxide, which the added thickness mostly repeats.", "note": "This is one small glass. Its step scatters from glass to glass by 0.6 to 1.2 V, depending on the layer, so only the mean of many is a prediction. A state's shares are as our DFT code divides it among the atoms, and another division would give other shares.", "caution": "Some of these results are doubtful; see the notes after them.", "zero_of_the_shifts": "The blank only adds HfO₂ to HfO₂, which should shift nothing, yet its vacuum step lies 0.26 ± 0.05 V from that of the stack with no layer, for an unknown cause. So the zero of these shifts is unsure by about that much, and those from the blank were mostly more negative than the measured ones.", "threshold_shift_of_all_cells_V": {"mean": -0.546, "standard_error": 0.064, "cells": 127, "mean_from_the_stack_with_no_layer": -0.279}, "r2SCAN": {"vacuum_step_hafnia_less_silica_eV": -1.125, "slab_gap_eV": 1.508, "highest_filled_state_shares": {"Si": 0.01, "O": 0.94, "Hf": 0.02, "Pm": 0.03, "Ce": 0.0}, "lowest_empty_state_shares": {"Si": 0.0, "O": 0.05, "Hf": 0.0, "Pm": 0.0, "Ce": 0.95}, "threshold_shift_V": -1.276, "largest_force_left_eV_per_angstrom": 0.964, "dopants": {"Ce": {"effective_coordination_number": 3.73, "oxygen_bond_angstrom": 2.128, "share_of_its_oxygens_on_Si": 0.33, "share_of_its_oxygens_on_Hf": 0.44}, "Pm": {"effective_coordination_number": 5.52, "oxygen_bond_angstrom": 2.374, "share_of_its_oxygens_on_Si": 0.48, "share_of_its_oxygens_on_Hf": 0.63}}, "Si_O_Si_bridges": 41, "oxygens_on_one_Si": 14, "O_O_bonds": 0}, "structure_from_the_learned_potentials": {"cell_angstrom": [10.5, 10.5, 29.0], "elements": "Si O O O O O Si Si Si O O Si O O O O Si O Si O O Si Si O O O Si O O Si O O Si Si O Si O Si O O Si Si Si O O O O O Si O O O O O O O O O Si O O O Si O Si O Si O O O Si O Hf Hf Hf O O O O O O O O O O O O Hf Hf Hf O O Hf Hf Hf O Hf Hf O Hf Hf O O O O O Hf O O O Hf Hf O Hf O O O Hf O Hf O O O O O O O O Hf O O O O O O Hf Hf Hf O Hf O O O O O O Pm Ce O Pm O O O O O O Pm Ce O Pm Pm O O O Pm", "tags": "111000101110100101011000000101000111100011001001010100101011011010010101222211222112211111121122212121211122111121112212211112222212212122211122111111111111111111111", "positions_angstrom": [[10.083, 7.123, 11.423], [9.304, 4.864, 9.472], [4.61, 10.118, 9.75], [1.648, 9.165, 5.395], [3.771, 7.743, 5.017], [7.476, 1.032, 5.658], [4.428, 3.552, 12.654], [8.667, 5.42, 8.071], [6.536, 5.216, 11.462], [4.253, 8.61, 11.975], [6.491, 4.024, 10.345], [5.131, 8.196, 5.804], [0.657, 8.193, 10.855], [7.151, 5.95, 7.951], [3.136, 3.356, 6.96], [7.429, 8.551, 12.3], [9.757, 3.975, 6.049], [8.572, 6.23, 15.32], [4.71, 3.02, 6.932], [4.435, 2.738, 11.206], [1.519, 4.312, 9.171], [0.182, 9.459, 6.011], [2.316, 7.725, 5.714], [6.136, 0.165, 7.68], [9.752, 8.157, 5.674], [8.655, 4.036, 7.238], [6.038, 0.501, 6.121], [2.345, 10.029, 10.733], [9.465, 2.635, 5.244], [0.213, 4.45, 10.204], [4.958, 1.707, 5.994], [1.26, 6.576, 5.294], [10.224, 6.617, 5.859], [3.684, 9.09, 10.56], [2.326, 9.632, 19.269], [5.617, 2.7, 10.017], [1.346, 5.12, 15.154], [5.891, 5.716, 6.962], [1.317, 1.88, 8.262], [0.708, 3.971, 6.766], [6.114, 10.418, 9.276], [2.561, 5.27, 14.116], [0.189, 0.71, 8.421], [9.818, 6.382, 7.43], [8.816, 7.353, 10.433], [0.458, 9.828, 7.587], [9.933, 0.17, 5.295], [6.481, 1.318, 10.062], [9.016, 1.282, 6.012], [2.848, 3.927, 13.111], [6.062, 6.858, 5.788], [10.446, 0.26, 9.933], [9.345, 1.273, 7.632], [4.539, 5.926, 7.854], [3.512, 7.738, 9.654], [2.402, 7.455, 7.324], [6.349, 6.688, 10.776], [9.585, 5.311, 5.121], [0.751, 9.784, 10.945], [0.341, 5.693, 11.276], [4.741, 8.423, 7.375], [6.341, 1.273, 16.44], [10.383, 9.262, 16.603], [5.104, 2.772, 8.477], [7.366, 7.985, 10.82], [5.697, 9.625, 5.298], [1.774, 3.389, 7.831], [0.186, 3.173, 11.179], [5.662, 4.224, 6.363], [5.103, 5.048, 12.344], [3.788, 7.325, 8.13], [7.022, 9.149, 9.729], [4.43, 4.558, 23.543], [7.93, 9.81, 23.561], [6.18, 1.893, 22.446], [7.93, 0.778, 22.169], [3.828, 8.632, 14.696], [2.804, 2.151, 20.361], [6.182, 8.516, 23.93], [4.431, 3.305, 21.958], [7.934, 8.56, 21.976], [4.474, 2.339, 18.309], [9.951, 8.477, 17.965], [6.178, 5.705, 23.976], [6.177, 0.459, 23.982], [9.942, 9.803, 20.085], [7.685, 10.281, 18.91], [7.979, 8.036, 14.173], [4.18, 8.626, 19.85], [6.109, 6.199, 18.681], [6.152, 7.686, 20.289], [4.43, 0.777, 22.161], [4.497, 7.31, 13.507], [0.996, 3.371, 19.847], [4.43, 9.812, 23.558], [0.93, 0.779, 22.162], [0.93, 4.559, 23.548], [7.978, 3.643, 19.73], [4.432, 8.557, 21.974], [6.24, 1.168, 18.39], [7.929, 4.558, 23.546], [9.65, 7.216, 20.318], [2.68, 0.462, 23.979], [9.996, 0.332, 16.917], [4.419, 7.412, 18.289], [10.401, 2.286, 13.978], [2.682, 7.148, 22.455], [9.677, 3.266, 23.922], [8.119, 3.395, 15.004], [0.986, 1.83, 18.546], [4.397, 3.545, 19.859], [0.873, 8.231, 19.717], [9.683, 8.518, 23.932], [8.16, 8.549, 19.793], [9.572, 8.999, 15.209], [7.626, 7.412, 18.212], [7.931, 6.033, 22.163], [9.679, 1.896, 22.45], [6.257, 6.929, 14.342], [9.682, 7.149, 22.456], [2.682, 5.706, 23.976], [3.228, 0.619, 16.586], [1.385, 8.856, 16.248], [1.265, 6.708, 18.245], [2.647, 4.461, 19.199], [2.681, 3.266, 23.914], [0.926, 3.306, 21.964], [9.681, 0.461, 23.983], [2.68, 1.895, 22.444], [7.93, 3.306, 21.961], [3.949, 5.577, 14.931], [9.68, 5.706, 23.976], [0.932, 6.031, 22.162], [9.892, 4.469, 19.322], [0.93, 8.556, 21.974], [9.586, 0.834, 18.868], [0.93, 9.813, 23.557], [6.181, 7.148, 22.454], [6.179, 3.264, 23.915], [2.926, 0.906, 18.421], [4.9, 5.035, 17.486], [6.052, 4.804, 20.122], [4.432, 6.031, 22.158], [2.68, 8.518, 23.928], [5.165, 2.818, 13.861], [9.792, 7.314, 13.004], [9.615, 4.662, 13.766], [2.946, 5.97, 17.337], [0.305, 10.273, 12.408], [1.51, 8.83, 14.005], [7.743, 5.076, 12.479], [7.548, 4.824, 18.056], [2.649, 7.37, 20.408], [8.117, 2.217, 18.319], [4.788, 10.354, 19.041], [6.252, 2.243, 20.231], [6.356, 4.676, 15.344], [1.318, 1.855, 12.657], [2.574, 0.606, 13.672], [8.406, 1.1, 15.214], [4.688, 0.382, 14.91], [2.498, 6.619, 13.201], [7.061, 9.768, 14.66], [9.649, 2.201, 20.386], [9.467, 6.082, 17.477]]}, "structure_after_r2SCAN": {"cell_angstrom": [10.5, 10.5, 29.0], "elements": "Si O O O O O Si Si Si O O Si O O O O Si O Si O O Si Si O O O Si O O Si O O Si Si O Si O Si O O Si Si Si O O O O O Si O O O O O O O O O Si O O O Si O Si O Si O O O Si O Hf Hf Hf O O O O O O O O O O O O Hf Hf Hf O O Hf Hf Hf O Hf Hf O Hf Hf O O O O O Hf O O O Hf Hf O Hf O O O Hf O Hf O O O O O O O O Hf O O O O O O Hf Hf Hf O Hf O O O O O O Pm Ce O Pm O O O O O O Pm Ce O Pm Pm O O O Pm", "tags": "111000101110100101011000000101000111100011001001010100101011011010010101222211222112211111121122212121211122111121112212211112222212212122211122111111111111111111111", "positions_angstrom": [[10.078, 7.305, 11.295], [9.338, 4.902, 9.466], [4.494, 10.231, 9.581], [1.648, 9.165, 5.395], [3.771, 7.743, 5.017], [7.476, 1.032, 5.658], [4.742, 3.645, 12.65], [8.667, 5.42, 8.071], [6.826, 5.183, 11.304], [4.242, 8.832, 11.918], [6.694, 3.934, 10.274], [5.131, 8.196, 5.804], [0.634, 8.416, 10.809], [7.151, 5.95, 7.951], [3.136, 3.356, 6.96], [6.99, 8.092, 12.377], [9.757, 3.975, 6.049], [9.003, 6.133, 15.09], [4.71, 3.02, 6.932], [4.525, 2.888, 11.172], [1.547, 4.326, 9.16], [0.182, 9.459, 6.011], [2.316, 7.725, 5.714], [6.136, 0.165, 7.68], [9.752, 8.157, 5.674], [8.655, 4.036, 7.238], [6.038, 0.501, 6.121], [2.344, 10.162, 10.679], [9.465, 2.635, 5.244], [0.271, 4.582, 10.199], [4.958, 1.707, 5.994], [1.26, 6.576, 5.294], [10.224, 6.617, 5.859], [3.666, 9.193, 10.478], [3.17, 10.1, 18.882], [5.683, 2.714, 9.989], [1.493, 5.464, 14.797], [5.891, 5.716, 6.962], [1.317, 1.88, 8.262], [0.708, 3.971, 6.766], [6.048, 10.444, 9.265], [2.907, 5.523, 14.046], [0.189, 0.71, 8.421], [9.818, 6.382, 7.43], [8.764, 7.575, 10.394], [0.458, 9.828, 7.587], [9.933, 0.17, 5.295], [6.471, 1.295, 10.08], [9.016, 1.282, 6.012], [3.205, 4.121, 13.122], [6.062, 6.858, 5.788], [10.397, 0.388, 9.964], [9.345, 1.273, 7.632], [4.539, 5.926, 7.854], [3.503, 7.792, 9.642], [2.402, 7.455, 7.324], [6.395, 6.548, 10.51], [9.585, 5.311, 5.121], [0.76, 9.99, 10.992], [0.439, 5.944, 11.103], [4.741, 8.423, 7.375], [7.072, 1.443, 16.09], [10.934, 9.564, 16.245], [5.104, 2.772, 8.477], [7.223, 7.905, 10.786], [5.697, 9.625, 5.298], [1.774, 3.389, 7.831], [0.293, 3.456, 11.354], [5.662, 4.224, 6.363], [5.535, 5.077, 12.381], [3.788, 7.325, 8.13], [6.856, 9.161, 9.838], [5.28, 5.104, 23.154], [8.78, 10.356, 23.173], [7.03, 2.439, 22.058], [8.78, 1.324, 21.78], [4.503, 8.832, 14.507], [3.627, 2.692, 19.953], [7.032, 9.062, 23.542], [5.281, 3.851, 21.57], [8.784, 9.106, 21.587], [5.316, 2.816, 17.888], [10.797, 8.914, 17.74], [7.028, 6.251, 23.587], [7.027, 1.005, 23.594], [10.792, 10.36, 19.693], [8.5, 10.752, 18.564], [8.281, 8.082, 14.15], [5.023, 9.136, 19.488], [6.978, 6.722, 18.401], [7.013, 8.211, 19.92], [5.28, 1.323, 21.772], [5.138, 7.457, 13.358], [1.778, 3.856, 19.445], [5.28, 10.358, 23.17], [1.78, 1.325, 21.773], [1.78, 5.105, 23.16], [8.8, 4.126, 19.347], [5.282, 9.103, 21.586], [7.057, 1.599, 18.035], [8.778, 5.104, 23.158], [10.518, 7.727, 19.994], [3.53, 1.008, 23.59], [10.535, 0.652, 16.446], [5.333, 7.946, 17.919], [10.986, 2.534, 13.933], [3.532, 7.694, 22.067], [10.526, 3.812, 23.533], [8.422, 3.418, 14.392], [1.773, 2.294, 18.131], [5.265, 4.072, 19.413], [1.698, 8.74, 19.352], [10.533, 9.064, 23.543], [9.047, 9.048, 19.416], [9.805, 8.843, 15.313], [8.533, 7.834, 17.868], [8.781, 6.579, 21.774], [10.529, 2.442, 22.062], [6.626, 7.038, 14.714], [10.532, 7.695, 22.068], [3.532, 6.252, 23.588], [4.016, 0.954, 16.309], [1.891, 9.266, 15.672], [2.011, 7.181, 17.851], [3.394, 4.978, 18.86], [3.531, 3.812, 23.525], [1.775, 3.852, 21.576], [10.531, 1.007, 23.594], [3.53, 2.441, 22.056], [8.78, 3.852, 21.573], [4.245, 5.735, 14.979], [10.53, 6.252, 23.588], [1.782, 6.577, 21.774], [10.703, 4.961, 18.823], [1.78, 9.102, 21.586], [10.392, 1.338, 18.416], [1.78, 10.359, 23.169], [7.031, 7.694, 22.066], [7.029, 3.81, 23.527], [3.733, 1.401, 18.101], [5.663, 5.458, 17.522], [6.995, 5.332, 19.837], [5.281, 6.577, 21.769], [3.53, 9.064, 23.54], [5.489, 2.769, 13.72], [9.812, 7.497, 12.857], [9.998, 4.72, 13.446], [3.782, 6.529, 17.168], [0.564, 10.504, 12.505], [2.379, 9.093, 13.568], [8.16, 5.262, 12.13], [8.297, 5.259, 17.642], [3.504, 7.841, 19.986], [8.891, 2.693, 17.906], [5.591, 10.89, 18.788], [7.071, 2.779, 19.83], [7.103, 4.879, 15.442], [1.819, 2.052, 12.57], [3.177, 0.784, 13.388], [8.953, 1.255, 14.772], [5.344, 0.579, 14.616], [3.094, 6.821, 13.069], [7.591, 10.007, 14.156], [10.453, 2.712, 19.977], [10.255, 6.533, 17.014]]}, "notes_on_the_results": {"known_limit": "Where our DFT code holds a lanthanide's 4f shell in the core, it uses pslibrary's PAW files with an added f projector. That projector was set by agreement with VASP, so a repeat in VASP isn't wholly independent. "}, "run_times": ["melt and quench of 2 cells with the learned potential PET-MAD, 64 runs (165 atoms): 2,588 to 6,067 s each on 4 vCPUs (AMD EPYC, Intel Xeon).", "r²SCAN relaxation in our DFT code, 128 runs (165 atoms): 529 to 2,604 s each on 16 vCPUs (AMD EPYC, Intel Xeon).", "HSE06 single point in our DFT code, 4 runs (165 atoms): 817 to 1,322 s each on 16 vCPUs (AMD EPYC, Intel Xeon)."]}